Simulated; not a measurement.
{"step": "TiI4* → TiI3* + I*", "covered_by": "CH3CH(CH2)CH3*, 5 in the cell, or 3.6 a nm²", "abbreviations": {"CH3CH(CH2)CH3": "isobutyl, C4H9"}, "face": "Al₃Ti(110)", "about": "Part of a network of reactions for the thermal atomic layer deposition of Al3Ti on itself. The slab was cut from the crystal at rev-vdW-DF2's lattice (a = 3.833, c = 8.610 Å), and is 8.1 Å thick, with its lowest 57% of atoms held and Al outermost. In rev-vdW-DF2 it had the lowest surface energy of 23 endings of 9 low-index faces that aren't polar, each in its smallest cell, at chemical potentials midway between those of the film's equilibria with its two neighbouring solids. In rev-vdW-DF2's tests of this slab with Cl, CO and an adatom, a finer k-mesh than the energies' moved an energy of adsorption by up to 0.03 eV (1.9%), a wider cell (where the site was the same) by 0.007 eV (0.5%), and more held layers by 0.07 eV (4.5%), where the percentages are of those energies' mean size.", "method": "Plane-wave PAW DFT in our DFT code. rev-vdW-DF2 made the structures and vibrations, from starts that learned potentials proposed, and r²SCAN+rVV10, optB88-vdW and RPBE are single points on those structures. optB88-vdW is close kin to rev-vdW-DF2, so their agreement shows little. RPBE has no dispersion, so it binds large fragments too weakly, to the slab and to each other. A star marks what is adsorbed. Energies are electronic, with no zero-point energy unless they say so. PET-MAD ran with D3 dispersion. The slab is Al66Ti18, with its lowest 48 atoms held, in a cell of 1.40 nm² by 30 Å, with a dipole correction. Its k-mesh is 2×2 shifted for structures and 3×3 shifted for energies, which are extrapolated from a Gaussian smearing of 0.2 eV. Each energy had a search for lower electronic states. rev-vdW-DF2's also tested for a magnet, and the other methods have spin only where it found one. In a bond or a structure the slab's atoms are marked (s) and the layer's (l), and z is from the slab's highest atom under the layer alone. Atoms count as bonded within 1.22 times the sum of their covalent radii plus 0.1 Å, and hollows of different stacking aren't told apart. Wavenumbers are with the slab held still, so by the reduced mass the stretch of a bond to one of its atoms is too low, by up to about half where that atom is much the lighter. The layer is held still too, so the stretch of a heavy atom's bond to one of its light atoms can be several times too low. The layer's copies are spectators, and whatever the equation names is added to them. Every structure has that same count, which stay whole on the slab but are arranged anew, and its energy is taken against the layer alone, as its own search arranged it, which needn't be the lowest way. What is added can squeeze the spectators into the rest of a small cell, which can cost more than on a wide face at this coverage. Only a metal atom that is added, bare or in a complex, may bond to spectators, and not if one of its ligands is their like. Any other bond to one counts as another species, and so as another step. Whether such a layer would form, or last at a process's temperature, isn't tested here. Each reactant and product is at its lowest found, in a cell of its own with the whole layer. But TiI4* was sought by landing the free molecule, so a lower form may lie behind a barrier. A path may pass through such a form, and the values still count from the given one.", "the_layer_alone_in_rev-vdW-DF2": {"copies_by_their_bonds": {"C to 1 Al": 5}}, "search": "The learned potential PET-MAD began 18 scans and 40 guesses with the bonds half made, tried tops in 64 further arrangements of the spectators, and refined the lowest. DFT tried 4 of its lowest paths, and a lower one may exist. Moves between sites, of the spectators too, are taken to be faster than the step.", "known_errors": ["Against 15 barriers of small molecules on Ru, Rh, Ir and NiAl, derived from measurements (three are those of functionals that match molecular beams, one of them RPBE), the mean absolute error was 0.41 eV (46% of the mean size) in rev-vdW-DF2, 0.50 (55%) in r²SCAN+rVV10, 0.35 (39%) in optB88-vdW and 0.16 (18%) in RPBE. On average rev-vdW-DF2 put the 7 from the gas 0.56 eV (77%) too low, the 5 splittings on the surface 0.29 eV (31%) too low and the 3 recombinations 0.28 eV (22%) too high. In rev-vdW-DF2, 29 differences between them of over 0.2 eV (0.87 on average) were 58% off, and 86% had the right sign. So rev-vdW-DF2 missed our pass mark (0.2 eV and 25%, with differences under 50% off and 85% right in sign). RPBE met it. Trends between faces are barely tested. No measured case had a halogen, a precursor or a large ligand, or was on Mo or a silicide.", "In all 26 whole reactions that were checked against tabulated enthalpies (of metal halides, carbonyls and RuO₄), all four methods put the way from the gaseous precursor to the film too far uphill, by a mean 1.6 to 1.9 eV a molecule (47% to 57% of the mean size). Their spread doesn't show this error, and how it's shared among the steps is unknown.", "That check is of clean faces. Among spectators only two values were checked, water's binding among O on Ru and CO's barrier to burning among O on Rh (with 0.44 of a layer, against the measured 0.5), and the mean absolute error was 0.18 eV (20% of the mean size) in rev-vdW-DF2, 0.33 (37%) in r²SCAN+rVV10, 0.18 (21%) in optB88-vdW and 0.27 (30%) in RPBE. These are too few for a pass.", "A lower arrangement may exist. A fragment that is no step's reactant has seldom had such a start.", "Of 161 random states and tops on covered faces, a search twice as long from another seed found one lower by over 0.1 eV for 29 (18%), by 1.12 eV at most, and only a higher one for 25. It found one for 1 of the 2 that had none.", "In 14 random cases with no spin in the narrower cells, VASP's r²SCAN+rVV10 gave the saddles' heights over their two ends within 0.008 eV of this program's on average (1.0% of their mean size), and 0.04 eV at worst."], "outcome": "The top is a saddle that was converged on DFT's forces, with a negative curvature along its mode. DFT relaxations from its two sides gave the structures before and after it. Those could stop at 0.05 eV/Å, so either may be a shelf and no true minimum.", "top_above_the_reactants_eV": {"covered": {"rev-vdW-DF2": 0.99, "r²SCAN+rVV10": 0.69, "optB88-vdW": 0.98, "RPBE": 1.19, "range": "0.50 eV, 52% of their mean size (0.30 eV without RPBE)"}, "clean": {"rev-vdW-DF2": 0.09, "r²SCAN+rVV10": 0.04, "optB88-vdW": 0.08, "RPBE": 0.05}}, "top_above_the_free_molecule_eV": {"covered": {"rev-vdW-DF2": 0.19, "r²SCAN+rVV10": -0.12, "optB88-vdW": -0.09, "RPBE": 1.66, "range": "1.78 eV, 346% of their mean size (0.31 eV without RPBE)", "signs": "differ"}, "clean": {"rev-vdW-DF2": -2.35, "r²SCAN+rVV10": -2.63, "optB88-vdW": -2.33, "RPBE": -1.0}}, "rise_of_the_top_from_the_clean_face_eV": {"rev-vdW-DF2": 2.54, "r²SCAN+rVV10": 2.5, "optB88-vdW": 2.25, "RPBE": 2.66, "range": "0.41 eV, 16% of their mean size (0.29 eV without RPBE)", "signs": "agree"}, "rates": {"about": "By transition-state theory, at kT/h over the highest in free energy of the top and the two sides, with no tunnelling, diffusion or count of equivalent paths. Where two fragments meet, a constant is per site, and is to be multiplied by both coverages. The adsorbate's atoms vibrate harmonically on a rigid slab, with imaginary modes and those under 50 cm⁻¹ raised to that, which understates the entropy of what is loosely bound. They leave out the layer's own vibrations and the entropy of its arrangements. The products apart have no energy here, so no rise to them is counted.", "°C": [200, 300, 400], "forward": {"rev-vdW-DF2_zero_point_change_to_the_top_eV": -0.01, "rev-vdW-DF2_prefactor_over_the_top_at_300_°C_per_s": "3.4e+12", "log10_rate_constant_per_s": {"rev-vdW-DF2": [2.1, 4.0, 5.2], "r²SCAN+rVV10": [5.3, 6.6, 7.5], "optB88-vdW": [2.3, 4.1, 5.3], "RPBE": [0.0, 2.2, 3.7], "range": [5.3, 4.4, 3.8], "range_without_RPBE": [3.2, 2.6, 2.3]}}, "from_the_gas": {"about": "Of an ideal gas that is trapped at every collision, and then either leaves or takes this step, on 15 sites a nm². It assumes a free way to where the path begins, which may be a ready hole in the layer, so the real chance may be orders of magnitude lower.", "collisions_per_site_and_s_at_10_Pa": [3400.0, 3100.0, 2900.0], "log10_chance_per_collision_if_the_way_in_is_free": {"rev-vdW-DF2": [-7.2, -6.6, -6.2], "r²SCAN+rVV10": [-3.8, -3.9, -3.9], "optB88-vdW": [-4.2, -4.2, -4.1], "RPBE": [-22.9, -19.6, -17.2], "range": [19.1, 15.7, 13.3], "range_without_RPBE": [3.4, 2.7, 2.3]}}}, "in_rev-vdW-DF2": {"apart": {"TiI4*": "no bond to the slab"}, "along_the_path": {"before": {"eV_against_the_top_on_the_structures_mesh": -0.8, "parting_Ti1–I3_Å": 2.61, "bonded": "no bond to the slab"}, "top": {"eV_against_the_top_on_the_structures_mesh": 0.0, "parting_Ti1–I3_Å": 3.97, "bonded": "I to 2 Al"}, "after": {"eV_against_the_top_on_the_structures_mesh": -0.02, "parting_Ti1–I3_Å": 4.65, "bonded": "I to 2 Al"}}, "at_the_top": {"bonds_to_the_slab_Å": {"I3–Al(s)": [2.71, 3.15]}, "own_bonds_Å": {"Ti1–I2": 2.58, "Ti1–I4": 2.58, "Ti1–I5": 2.57}, "bader_charge_e": -0.55, "bader_charges_e": {"Ti1": 1.44, "I2": -0.44, "I3": -0.65, "I4": -0.45, "I5": -0.45}, "work_function_eV": {"the_layer_alone": 4.36, "with_it": 4.88}, "moment_of_the_cell_μB": 0.89, "wavenumbers_cm-1": "11i 12 19 24 31 33 40 42 49 56 68 100 192 290 296", "to_the_nearest_spectators_Å": ["Ti1–H(l) 2.23", "I2–H(l) 3.14", "I5–H(l) 3.16"], "structure_Å": "Ti1 0.00 0.00 5.80; I2 2.22 1.27 6.14; I3 1.52 -0.97 2.26; I4 -1.90 0.55 7.46; I5 0.41 -2.53 5.96; Al(s) 3.26 -1.17 -0.35; Al(s) 0.52 -1.21 -0.25; H(l) -0.34 1.94 4.75; H(l) 3.49 3.25 4.06; H(l) -0.78 -3.78 3.31"}}, "notes": ["TiI4* is bound differently on the clean face (Ti to 4 Al and 1 Ti; I to 1 Al (×4)), so the two faces' values are of unlike states.", "The two faces' tops are bound in unlike ways, so their difference includes a change of path.", "In RPBE the reactant lies above the free molecule at this structure, so barriers and rates from that state mean little there."], "doubts": ["The barrier to getting through the layer from the gas has no estimate here, and may be what limits this step.", "Some of these results are doubtful; see the notes after them."], "notes_on_the_results": {"doubts": ["On PET-MAD 6 of 56 starts of TiI4* broke up, so it may split where it reaches the slab, as most of those starts put it in a ready hole in the layer. Its state is only the lowest that stayed whole.", "TiI4* on the clean face has a moment in r²SCAN+rVV10 that differs from rev-vdW-DF2's by over 2 μB, so that energy may include the slab's own magnetism.", "The clean face's top has a moment in r²SCAN+rVV10 that differs from rev-vdW-DF2's by over 2 μB, so that energy may include the slab's own magnetism."]}, "run_times": ["a search for a fragment's layers with the learned potential PET-MAD (214 atoms): 10,254 s on 16 vCPUs (AMD EPYC).", "anneals by molecular dynamics, and relaxations with a learned potential, and not DFT (149 atoms): 94 s on one shared H100.", "relaxations with a learned potential, and not DFT (149 atoms): 2 s on one shared H100.", "rev-vdW-DF2 relaxation of a slab in our DFT code, 4 runs (149 atoms): 114 to 338 s each on 16 vCPUs (AMD EPYC).", "rev-vdW-DF2 single point on a slab in our DFT code, with a search for lower electronic states, 3 runs (149 atoms): 58 to 365 s each on 16 vCPUs (AMD EPYC, Intel Xeon).", "a search for a fragment's poses with the learned potential PET-MAD (89 atoms): 531 s on 16 vCPUs (AMD EPYC).", "a search for a step's saddles with the learned potential PET-MAD, 2 runs (89 to 154 atoms): 489 to 3,663 s each on 16 vCPUs (Intel Xeon).", "a search for a fragment's poses among spectators with the learned potential PET-MAD (154 atoms): 2,066 s on 16 vCPUs (AMD EPYC).", "rev-vdW-DF2 search for a saddle and its ends in our DFT code, with the learned potential PET-MAD choosing the steps (154 atoms): 3,341 s on 16 vCPUs (AMD EPYC).", "r²SCAN+rVV10 single point on a slab in our DFT code, with a search for lower electronic states (149 atoms): 311 s on 16 vCPUs (Intel Xeon).", "optB88-vdW single point on a slab in our DFT code, with a search for lower electronic states (149 atoms): 107 s on 16 vCPUs (Intel Xeon).", "RPBE single point on a slab in our DFT code, with a search for lower electronic states (149 atoms): 55 s on 16 vCPUs (AMD EPYC).", "rev-vdW-DF2 single point on a slab in our DFT code, with a search for lower electronic states (154 atoms): 430 s on 32 vCPUs (Intel Xeon).", "r²SCAN+rVV10 single point on a slab in our DFT code, with a search for lower electronic states (154 atoms): 945 s on 32 vCPUs (AMD EPYC).", "optB88-vdW single point on a slab in our DFT code, with a search for lower electronic states (154 atoms): 176 s on 32 vCPUs (AMD EPYC).", "RPBE single point on a slab in our DFT code, with a search for lower electronic states (154 atoms): 126 s on 32 vCPUs (AMD EPYC).", "rev-vdW-DF2 force constants of an adsorbate by finite differences in our DFT code (154 atoms): 1,655 s on 16 vCPUs (Intel Xeon)."]}